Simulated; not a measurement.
{"formula": "C", "space_group": "Fd-3m", "property": "the band gap in LAK, TASK, mTASK or HLE17, semilocal stand-ins for a hybrid", "method": {"name": "a meta-GGA made for gaps, starting from the crystal as relaxed in r²SCAN", "program": "VASP 6.6.1", "settings": {"functional": "TASK"}, "run_in": "TASK", "in_general": "Each meta-GGA is self-consistent on the ground state's structure and magnetic order, without spin–orbit coupling. In our tests against measured gaps, mean errors for s–p semiconductors and wide-gap insulators were: TASK +0.1 and −0.5 eV, mTASK +0.4 and +0.5, LAK −0.2 and −2.4, HLE17 −0.3 and −1.7, and r²SCAN −0.6 and −2.5. All were low for oxides with empty d shells, and TASK averaged −0.7 in oxides and fluorides. VASP gives the levels, and our own scripts find the band edges. Any check in GPAW calls Libxc through a wrapper of our own for LAK and HLE17, and makes some of its PAW files afresh."}, "values": {"band_gap_in_TASK_in_eV": 4.3, "excess_of_the_least_direct_gap_over_the_band_gap_in_TASK_in_eV": 1.46}, "structure": {"origin_choice": 2, "cell": {"a": 3.56}, "sites": [["C", "8a", 0.125, 0.125, 0.125]], "relaxed_in": "r²SCAN", "starting_structure": "a measured one from the Crystallography Open Database"}, "notes_on_the_results": {"notes": ["Band gap in TASK, by VASP, on the structure that r²SCAN gave: 4.30 eV, indirect, from Γ to a point near k = (0.71, 0, 0). The least direct gap is 5.76 eV, at Γ. Here k is in the reciprocal axes of the conventional cell.", "Band gap in r²SCAN itself, by our DFT code in the ground state: 4.36 eV, indirect, from Γ to a point near k = (0.72, 0, 0)."]}, "run_times": {"this_calculation": ["VASP, TASK ground state and band-edge search (2 atoms, 9×9×9 k-mesh): 13 s on 16 vCPUs (AMD EPYC)."]}}